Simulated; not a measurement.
{"formula": "Na3CeEr2S6", "space_group": "C2/m", "property": "relaxed structure and formation energy", "method": {"name": "r²SCAN", "program": "our DFT code", "known_error": "On compounds of trivalent lanthanides with 4f in the core in our tests, it missed measured volumes by 1.5% and five formation enthalpies by 0.1 eV per atom on average. Its competing phases and elements may have used any of our builds. Put on one zero, their energies agreed within 0.13 meV per atom in nine of ten, but about one magnetic run in fifty ended in another state."}, "notes": ["A learned potential took the relaxation's first steps, and DFT finished it. No distortion of lower symmetry was looked for, except any that an order of spins or orbitals brings, so the crystal may be unstable against one.", "The hull is built from a list of measured and predicted phases of these elements, in the same method. Most of those were relaxed by a learned potential and then loosely by DFT, which in a few left the potential's cell as it was.", "A label such as Na1 counts that element's sites, in the structure's order.", "The formation energy is relative to bcc Na, fcc Ce, hcp Er (taken without spin, though weak 5d moments would lower that metal by about 20 meV per atom in r²SCAN with 4f frozen) and orthorhombic S₈.", "Our list of phases has no other structure of this formula, so none was compared.", "Er is calculated as trivalent, with its 4f electrons held in the core, so their moment and levels are left out. Its PAW file is pslibrary's, regenerated with an added f projector that was set by agreement with VASP.", "Holding 4f in the core leaves false steps in formation energy from one lanthanide to the next. The energy above the hull mostly cancels these steps. r²SCAN leaves the 4f electron of trivalent Ce at the Fermi level, which can make an insulator a metal. A partly filled 4f shell has several states in r²SCAN, and a calculation can end in one that is up to 0.1 eV per atom above the lowest. A frozen 4f shell overstates the lanthanides' contraction. In our r²SCAN tests against measured cells, insulators' volumes were typically 2% too large with Pr or Nd and 1 to 2% too small with Dy to Tm, against 0.5% too large with Y, La or Lu.", "Its gap is called direct or indirect in the zone of the magnetic cell, which is twice as large as the crystal's primitive cell and folds its bands.", "r²SCAN can choose the wrong magnetic order, or give one to a crystal that really has none.", "The moment on Ce is the spin alone, without the orbital moment, which opposes the spin and is usually larger."], "caution": "Some of these results are doubtful; see the notes after them.", "structure": {"cell": {"a": 6.948, "b": 12.036, "c": 7.008, "beta": 109.34}, "sites": [["Na", "2a", 0, 0, 0], ["Na", "4g", 0, 0.3339, 0], ["Ce", "2d", 0, 0.5, 0.5], ["Er", "4h", 0, 0.1668, 0.5], ["S", "4i", 0.2308, 0, 0.7296], ["S", "8j", 0.2491, 0.3271, 0.7283]], "relaxed_in": "r²SCAN", "before_relaxation": {"source": "a calculated one from the Alexandria database", "space_group": "C2/m", "cell": {"a": 6.958, "b": 12.054, "c": 7.063, "beta": 109.18}, "sites": [["Na", "2a", 0, 0, 0], ["Na", "4g", 0, 0.3335, 0], ["Ce", "2d", 0, 0.5, 0.5], ["Er", "4h", 0, 0.1668, 0.5], ["S", "4i", 0.2323, 0, 0.7279], ["S", "8j", 0.2475, 0.3282, 0.7269]]}}, "values": {"formation_energy_eV_per_atom": -2.126, "energy_above_hull_meV_per_atom": 7, "band_gap_eV": 0.86, "gap_is_direct": true, "least_direct_gap_eV": 0.86, "density_g_per_cm3": 4.42, "volume_Å3_per_atom": 23.04, "magnetic_order_without_the_4f_moments_of_Er": "antiferromagnetic", "kind_of_order_is_decided_in_this_method": true, "net_moment_without_the_4f_moments_of_Er_μB_per_formula_unit": 0.0, "dimensions_of_bonding": 3, "is_polar": false, "nearest_neighbours_Å": {"Er–S": 2.73, "Ce–S": 2.84, "Na–S": 2.86}, "neighbours": {"Na1": "6 S (2 at 2.86 and 4 at 2.97 Å) [NaS₆ octahedron, angles 85 to 95°]", "Na2": "6 S (2 at 2.87, 2 at 2.96 and 2 at 2.97 Å) [NaS₆ octahedron, angles 85 to 95°]", "Ce": "6 S at 2.84 Å [CeS₆ octahedron, angles 86 to 94°]", "Er": "6 S (4 at 2.73 and 2 at 2.74 Å) [ErS₆ octahedron, angles 85 to 92°]", "S1": "2 Er at 2.74 Å, 1 Ce at 2.84 Å and 3 Na (1 at 2.86 and 2 at 2.96 Å)", "S2": "2 Er at 2.73 Å, 1 Ce at 2.84 Å and 3 Na (1 at 2.87 and 2 at 2.97 Å)"}, "shortest_distances_of_other_pairs_Å": {"Na–Na": 4.0}, "lowest_mixture_of_other_formulas": [{"formula": "NaErS2", "space_group": "R-3m", "share_of_atoms": 0.667, "formation_energy_eV_per_atom": -2.153, "structure_is_from": "the Materials Project"}, {"formula": "NaCeS2", "space_group": "R-3m", "share_of_atoms": 0.333, "formation_energy_eV_per_atom": -2.094, "structure_is_from": "the Materials Project"}], "energy_above_that_mixture_meV_per_atom": 7}, "notes_on_the_results": {"notes": ["Through its 6 S, each Na shares edges with 6 Na, 2 Ce and 4 Er, and corners with 2 Ce and 4 Er. Through its 6 S, Ce shares edges with 6 Na and 6 Er, and corners with 6 Na. Through its 6 S, Er shares edges with 6 Na, 3 Ce and 3 Er, and corners with 6 Na.", "Beside the open 4f shell of trivalent Ce, the gap in r²SCAN usually opens at the 4f levels, and one of this size was typically a third of HSE06's in our tests."]}, "run_times": {"relaxation_and_ground_state": ["The learned potential PET-OMat, first guess at the structure, which DFT may not use (12 atoms): 7 s on 4 vCPUs (AMD EPYC).", "Our DFT code, r²SCAN single point, 2 runs (12 atoms, 36 k-points): 11 s (light settings) and 35 s (spin-polarised) on 4 vCPUs (Intel Xeon).", "Our DFT code, r²SCAN single point, 3 runs (24 atoms, spin-polarised): from 25 s (24 k-points, light settings) to 79 s (90 k-points) on 16 vCPUs (Intel Xeon), summing to 2.2 min.", "Our DFT code, r²SCAN relaxation (12 atoms, 80 k-points, spin-polarised, 6 steps): 97 s on 16 vCPUs (Intel Xeon).", "Our DFT code, r²SCAN single point, 5 runs (spin-polarised): from 16 s (24 atoms, 20 k-points, light settings) to 53 s (12 atoms, 192 k-points) on 16 vCPUs (Intel Xeon), summing to 3.0 min.", "Our DFT code, r²SCAN single point, 4 runs (spin-polarised, light settings): from 37 s (12 atoms, 36 k-points) to 82 s (24 atoms, 18 k-points) on 4 vCPUs (Intel Xeon), summing to 3.5 min.", "Our DFT code, r²SCAN single point with band energies, 2 runs (24 atoms, 90 k-points, spin-polarised): 2.2 min (bands at 44 k-points) and 2.3 min (bands at 144 k-points) on 16 vCPUs (Intel Xeon).", "Together these used 3.3 vCPU-hours."]}}